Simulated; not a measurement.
{"formula": "Tl2TiCl5F", "space_group": "I4mm", "property": "spin–orbit splittings at the band edges", "method": {"name": "r²SCAN with spin–orbit coupling", "program": "dft", "known_error": "In our tests on 11 semiconductors with no atom heavier than tellurium, r²SCAN's split-off energies were typically 5% under the measured ones (in Carrier and Wei, arXiv:cond-mat/0403409), while its gaps are usually too narrow, and its spin splittings have had only one test against measurement (Sakano et al., arXiv:1205.3005)."}, "notes": ["The bands, and so the gap, were made self-consistent with spin–orbit coupling, with no atom moved.", "Coordinates of k are in the reciprocal axes of the conventional cell.", "The remaining notes are on the crystal's structure and ground state.", "The gap of a halide in r²SCAN+rVV10 is typically 25 to 35% too narrow, by our tests."], "structure": {"cell": {"a": 6.895, "c": 9.313}, "sites": [["Tl", "4b", 0, 0.5, 0], ["Ti", "2a", 0, 0, 0.2442], ["Cl", "2a", 0, 0, 0.4963], ["Cl", "8c", 0.2416, 0.2416, 0.2488], ["F", "2a", 0, 0, 0.0496]], "relaxed_in": "r²SCAN+rVV10", "starting_structure": "a calculated one from the Alexandria database"}, "values": {"r²SCAN_gap_without_the_coupling_eV": 1.99, "r²SCAN_gap_with_the_coupling_eV": 1.97, "valence_top_at": "zone-boundary point k = (0, 0, 1)", "conduction_bottom_at": "Γ", "valence_spin_splitting_meV": 0, "valence_spin_splitting_coefficient_α_eV_Å": "under 0.05", "conduction_spin_splitting_meV": 0, "conduction_spin_splitting_coefficient_α_eV_Å": "under 0.05"}, "ground_state": {"method": "r²SCAN+rVV10", "program": "dft", "energy_above_hull_meV_per_atom": 14, "magnetic_order": "none"}, "notes_on_the_results": {"notes": ["Without the coupling, neither edge is a threefold level that lies clear of the other bands, so no split-off energy is given.", "Spins at the valence edge: the band's two branches lie within 1 meV of each other. Near the zone-boundary point k = (0, 0, 1) they have no splitting that is linear in k, or one with a coefficient under 0.05 eV Å. The fit gives about 0.019, which is too small to be resolved here.", "Spins at the conduction edge: the band's two branches lie within 1 meV of each other. Near Γ they have no splitting that is linear in k, or one with a coefficient under 0.05 eV Å."]}, "run_times": {"this_property": ["r²SCAN single point, 2 runs (9 atoms): 8 s (192 k-points) and 9 s (75 k-points) on 4 vCPUs (Intel Xeon).", "r²SCAN single point with band energies, 2 runs (9 atoms, 75 k-points): 14 s (bands at 6 k-points) and 20 s (bands at 34 k-points) on 4 vCPUs (Intel Xeon).", "r²SCAN+SOC single point with band energies (9 atoms, 75 k-points, with a search for the band edges over many further k-points): 56 s on 16 vCPUs (Intel Xeon).", "Together these used 18 vCPU-minutes."]}}